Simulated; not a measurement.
{"material": "I4₁/amd MoB(001) on I4/mcm Fe₂B(001)", "family": "joints between two conductors", "design": {"substrate": "Fe2B", "film": "MoB", "fit": 1}, "method": "One abrupt interface between two stoichiometric slabs in vacuum, at 0 K, with the film strained to the substrate. Indices are on the axes of each space group's standard setting. Each crystal was relaxed beforehand in r²SCAN+rVV10 in VASP. The learned potential PET-MAD ranked its faces and endings, and with D3 chose the arrangement, and but for magnetic metals and some other magnets set the film's thinning and inner displacements and each slab's far face, which DFT holds as they are. r²SCAN+rVV10 in our DFT code (PAW, 480 eV, dipole correction) relaxed up to 6 Å on each side of the interface, and the same atoms of each slab alone, for up to three pairs of endings. The values are those of the pair with the highest work of separation less the cost of its two cuts, which is the potential's less what the bare slabs gain in DFT.", "check_against_measurements": {"summary": "The works were compared with published values for 30 pairs. The 6 pairs of solid elements, whose values rest on estimated surface energies, were 0.27 J/m² off (root mean square), but the 24 of a metal on a carbide, nitride or boride, mostly measured as liquid drops and then raised by 28% (the median by which the solid metals' calculated surface energies exceed their liquids' measured surface tensions), were 1.3 J/m² too high on average, and their differences hardly beat predicting none (1.15 against 1.26 J/m²). The work functions of 41 faces, nearly all of elements, were 0.31 eV off, and 0.11 eV too low on average. Works between other compounds, and the distance, are unchecked. About a fifth of the library was added after this comparison: most of its magnets, ordered alloys and semimetals, every crystal of over 24 atoms, and those with Pr, Nd or a noble gas.", "properties": {"work of separation": {"bar": "missed, with an error in a change of 1.18 J/m², against a bar of 0.45 and 1.44 for predicting no change", "least_change_taken_as_resolved": "1.45 J/m²"}, "contact potential": {"bar": "missed, with an error in a change of 0.41 eV, against a bar of 0.30 and 0.82 for predicting no change", "least_change_taken_as_resolved": "0.45 eV"}}}, "warnings": ["Nothing tests how far the two crystals would react in time, or whether this interface could be grown. Other faces, endings or oxygen contents can give very different values."], "substrate": {"formula": "Fe2B", "space_group": "I4/mcm", "lattice_lengths_A": [5.081, 5.081, 4.226], "face": "(001)", "cells_in_the_ending": 1, "outer_planes_before_relaxing": "B, Fe₄ at 1.1 Å, B₂ at 2.1 Å (the cut goes through a plane of B₂, and leaves it partly filled, with B)", "on_the_relaxed_bare_face": "each element's outermost atom lies at a depth of 0.0 Å for B and 0.7 Å for Fe", "bare_work_function_eV": 5.28}, "film": {"formula": "MoB", "space_group": "I4_1/amd", "lattice_lengths_A": [3.115, 3.115, 16.951], "face": "(001)", "cells_in_the_ending": 1, "outer_planes_before_relaxing": "B, Mo at 0.7 Å, Mo at 2.5 Å", "on_the_relaxed_bare_face": "each element's outermost atom lies at a depth of 0.0 Å for B and 0.4 Å for Mo", "note": "The lattice lengths are the unstrained crystal's, and the bare levels the strained film's.", "bare_work_function_eV": 4.7}, "fit": "5 cells of MoB(001) on 2 of Fe₂B(001), with [120] along [1-10], in 51.6 Å² and 132 atoms; the film is strained by +3.2% and +3.2% in the plane and −2.0% along its normal", "values": {"work_of_separation_J_per_m2": 6.17, "shortest_distance_across_A": 1.84, "contact_potential_eV": -0.58}, "standard_errors": {}, "definitions": {"work_of_separation_J_per_m2": "The energy to part the interface into two relaxed slabs, with the film still strained.", "shortest_distance_across_A": "The shortest distance between an atom of the substrate and one of the film.", "contact_potential_eV": "The film's work function less the substrate's, on the bare faces that join."}, "search": ["the learned potential PET-MAD, with D3's dispersion, relaxed 32 placings of 3 pairs of endings, and has a work of separation of 7.79 J/m² for this one", "Fe₂B ends, before relaxing and in one cell of its face, in B, Fe₄ at 1.1 Å, B₂ at 2.1 Å (the cut goes through a plane of B₂, and leaves it partly filled, with B)", "MoB ends, before relaxing and in one cell of its face, in B, Mo at 0.7 Å, Mo at 2.5 Å", "the potential has no spin, and was given Cr in place of Fe", "in the search, ferromagnetic Fe₂B kept its bulk's structure throughout"], "other_endings": ["in the same DFT with Fe₂B ending in Fe₄, B₂ at 1.1 Å, Fe₄ at 2.1 Å, which ranks 1.05 J/m² behind: contact potential −0.07 eV and work of separation 5.53 J/m², with a bare work function of 4.76 eV for Fe₂B and B–Fe nearest across (its joined cell's furthest atom, of B, moved 0.13 Å)"], "bonding": "shortest distance across 1.84 Å (B–B, the film's atom first); contacts within 1.17 times their covalent radii and 0.7 Å of both atoms' shortest: B–B 7.7 per nm² at 1.84 Å, B–Fe 31.0 per nm² at 2.15–2.47 Å, Mo–B 7.7 per nm² at 2.25 Å, Mo–Fe 15.5 per nm² at 2.67–2.72 Å", "structure": {"cell_A": [[5.081, 5.081, 0.0], [-5.081, 5.081, 0.0], [0.0, 0.0, 38.4]], "symbols": "B Fe Fe Fe Fe B B Fe Fe Fe Fe B B Fe Fe Fe Fe B B Fe Fe Fe Fe B B Fe Fe Fe Fe B B Fe Fe Fe Fe B B Fe Fe Fe Fe B B Fe Fe Fe Fe B B Fe Fe Fe Fe B B Fe Fe Fe Fe B B Fe Fe Fe Fe B B Fe Fe Fe Fe B B Mo Mo B B Mo Mo B B Mo Mo B B Mo Mo B B Mo Mo B B Mo Mo B B Mo Mo B B Mo Mo B B Mo Mo B B Mo Mo B B Mo Mo B B Mo Mo B B Mo Mo B B Mo Mo B B Mo Mo B", "substrate_atoms": 72, "positions_from_the_learned_potential_A": [[0.0, 0.0, 7.02], [-0.85, 8.47, 8.07], [0.85, 1.69, 8.07], [1.69, 4.23, 8.07], [-1.69, 5.93, 8.07], [2.54, 2.54, 9.13], [0.0, 0.0, 9.13], [-3.39, 5.93, 10.19], [3.39, 4.23, 10.19], [-0.85, 6.77, 10.19], [0.85, 3.39, 10.19], [0.0, 5.08, 11.24], [2.54, 2.54, 11.24], [-0.85, 8.47, 12.3], [0.85, 1.69, 12.3], [1.69, 4.23, 12.3], [-1.69, 5.93, 12.3], [2.54, 2.54, 13.36], [0.0, 5.08, 13.36], [-3.39, 5.93, 14.41], [3.39, 4.23, 14.41], [-0.85, 6.77, 14.41], [0.85, 3.39, 14.41], [-0.0, 5.08, 15.47], [2.54, 2.54, 15.47], [-0.85, 8.47, 16.53], [0.85, 1.69, 16.53], [1.69, 4.23, 16.53], [-1.69, 5.93, 16.53], [-2.54, 7.62, 17.58], [-0.0, 5.08, 17.58], [-3.39, 5.93, 18.64], [3.39, 4.23, 18.64], [-0.85, 6.77, 18.64], [0.85, 3.39, 18.64], [-2.54, 7.62, 19.69], [-0.0, 5.08, 7.02], [-0.85, 3.39, 8.07], [0.85, 6.77, 8.07], [-3.39, 4.23, 8.07], [3.39, 5.93, 8.07], [2.54, 7.62, 9.13], [-0.0, 5.08, 9.13], [1.69, 5.93, 10.19], [-1.69, 4.23, 10.19], [-0.85, 1.69, 10.19], [0.85, 8.47, 10.19], [-0.0, 10.16, 11.24], [2.54, 7.62, 11.24], [-0.85, 3.39, 12.3], [0.85, 6.77, 12.3], [-3.39, 4.23, 12.3], [3.39, 5.93, 12.3], [2.54, 7.62, 13.36], [-0.0, 10.16, 13.36], [1.69, 5.93, 14.41], [-1.69, 4.23, 14.41], [-0.85, 1.69, 14.41], [0.85, 8.47, 14.41], [-0.0, 10.16, 15.47], [2.54, 7.62, 15.47], [-0.85, 3.39, 16.53], [0.85, 6.77, 16.53], [-3.39, 4.23, 16.53], [3.39, 5.93, 16.53], [2.54, 7.62, 17.58], [-0.0, 10.16, 17.58], [1.69, 5.93, 18.64], [-1.69, 4.23, 18.64], [-0.85, 1.69, 18.64], [0.85, 8.47, 18.64], [2.54, 7.62, 19.69], [-1.01, 3.05, 31.38], [-3.05, 4.06, 31.06], [-1.01, 3.05, 29.19], [-3.05, 4.06, 28.6], [-1.52, 4.57, 27.51], [-3.55, 5.59, 26.84], [-1.51, 4.59, 25.09], [-3.55, 5.59, 24.43], [0.0, 5.08, 23.33], [-2.03, 6.11, 22.73], [0.0, 5.08, 20.82], [-2.02, 6.11, 20.35], [-2.03, 6.1, 31.38], [1.02, 2.03, 31.06], [-2.03, 6.1, 29.19], [1.02, 2.03, 28.6], [-2.54, 7.62, 27.51], [0.51, 3.56, 26.84], [-2.54, 7.62, 25.1], [0.5, 3.55, 24.41], [-1.01, 8.13, 23.39], [2.03, 4.05, 22.73], [-0.88, 8.2, 20.97], [2.02, 4.06, 20.35], [1.02, 7.12, 31.38], [-1.01, 8.13, 31.06], [1.02, 7.11, 29.19], [-1.01, 8.13, 28.6], [0.51, 8.64, 27.51], [3.56, 4.57, 26.84], [0.51, 8.65, 25.09], [3.55, 4.57, 24.42], [-3.04, 4.07, 23.4], [-5.08, 5.08, 22.73], [-3.12, 4.21, 20.97], [-5.08, 5.08, 19.93], [-5.08, 5.08, 31.38], [3.05, 6.1, 31.06], [-5.08, 5.08, 29.19], [3.05, 6.1, 28.6], [-0.5, 1.52, 27.51], [-2.54, 2.54, 26.84], [-0.51, 1.52, 25.09], [-2.54, 2.54, 24.43], [1.01, 2.04, 23.4], [-1.03, 3.06, 22.72], [0.88, 1.97, 20.97], [-1.03, 3.06, 20.35], [2.04, 4.07, 31.38], [0.0, 5.08, 31.06], [2.03, 4.07, 29.19], [0.0, 5.08, 28.6], [1.53, 5.59, 27.51], [-0.5, 6.61, 26.84], [1.52, 5.58, 25.09], [-0.49, 6.61, 24.41], [3.05, 6.1, 23.4], [1.03, 7.11, 22.72], [3.12, 5.96, 20.97], [1.03, 7.1, 20.35]], "relaxed_positions_A": [[0.0, 0.0, 7.02], [-0.85, 8.47, 8.07], [0.85, 1.69, 8.07], [1.69, 4.23, 8.07], [-1.69, 5.93, 8.07], [2.54, 2.54, 9.13], [0.0, 0.0, 9.13], [-3.39, 5.93, 10.19], [3.39, 4.23, 10.19], [-0.85, 6.77, 10.19], [0.85, 3.39, 10.19], [0.0, 5.08, 11.24], [2.54, 2.54, 11.24], [-0.85, 8.47, 12.3], [0.85, 1.69, 12.3], [1.69, 4.23, 12.3], [-1.69, 5.93, 12.3], [2.54, 2.54, 13.36], [0.0, 5.08, 13.36], [-3.39, 5.92, 14.41], [3.39, 4.24, 14.41], [-0.84, 6.77, 14.42], [0.84, 3.39, 14.42], [-0.0, 5.08, 15.52], [2.54, 2.54, 15.43], [-0.86, 8.45, 16.53], [0.86, 1.72, 16.53], [1.71, 4.21, 16.53], [-1.72, 5.95, 16.53], [-2.54, 7.62, 17.63], [-0.0, 5.08, 17.47], [-3.47, 5.87, 18.67], [3.47, 4.29, 18.67], [-0.79, 6.69, 18.67], [0.78, 3.47, 18.67], [-2.54, 7.62, 19.44], [0.0, 5.08, 7.02], [-0.85, 3.39, 8.07], [0.85, 6.77, 8.07], [-3.39, 4.23, 8.07], [3.39, 5.93, 8.07], [2.54, 7.62, 9.13], [0.0, 5.08, 9.13], [1.69, 5.93, 10.19], [-1.69, 4.23, 10.19], [-0.85, 1.69, 10.19], [0.85, 8.47, 10.19], [0.0, 10.16, 11.24], [2.54, 7.62, 11.24], [-0.85, 3.39, 12.3], [0.85, 6.77, 12.3], [-3.39, 4.23, 12.3], [3.39, 5.93, 12.3], [2.54, 7.62, 13.36], [0.0, 10.16, 13.36], [1.69, 5.92, 14.41], [-1.69, 4.25, 14.41], [-0.84, 1.69, 14.41], [0.84, 8.47, 14.41], [-0.0, 10.16, 15.5], [2.54, 7.62, 15.42], [-0.87, 3.37, 16.53], [0.87, 6.79, 16.53], [-3.37, 4.22, 16.52], [3.36, 5.94, 16.52], [2.54, 7.62, 17.62], [-0.0, 10.16, 17.43], [1.61, 5.87, 18.67], [-1.61, 4.3, 18.67], [-0.79, 1.61, 18.67], [0.79, 8.55, 18.67], [2.54, 7.62, 19.43], [-1.02, 3.05, 31.39], [-3.05, 4.06, 31.07], [-1.02, 3.05, 29.19], [-3.05, 4.06, 28.6], [-1.53, 4.57, 27.51], [-3.56, 5.59, 26.84], [-1.52, 4.58, 25.08], [-3.55, 5.59, 24.41], [-0.0, 5.08, 23.35], [-2.03, 6.1, 22.7], [-0.0, 5.08, 20.89], [-2.04, 6.09, 20.31], [-2.03, 6.1, 31.39], [1.01, 2.03, 31.07], [-2.03, 6.1, 29.19], [1.01, 2.03, 28.6], [-2.54, 7.62, 27.51], [0.51, 3.56, 26.84], [-2.54, 7.62, 25.08], [0.5, 3.56, 24.4], [-1.01, 8.13, 23.37], [2.03, 4.06, 22.7], [-0.96, 8.16, 20.95], [2.04, 4.07, 20.31], [1.02, 7.12, 31.39], [-1.02, 8.13, 31.07], [1.01, 7.11, 29.19], [-1.02, 8.13, 28.6], [0.51, 8.64, 27.51], [3.56, 4.57, 26.84], [0.51, 8.64, 25.08], [3.55, 4.57, 24.41], [-3.05, 4.07, 23.38], [-5.08, 5.08, 22.71], [-3.07, 4.11, 20.95], [-5.08, 5.08, 20.19], [-5.08, 5.08, 31.39], [3.05, 6.1, 31.07], [-5.08, 5.08, 29.19], [3.05, 6.1, 28.6], [-0.51, 1.52, 27.51], [-2.54, 2.54, 26.84], [-0.51, 1.52, 25.08], [-2.54, 2.54, 24.41], [1.01, 2.04, 23.37], [-1.03, 3.05, 22.7], [0.96, 2.0, 20.95], [-1.01, 3.04, 20.31], [2.03, 4.07, 31.39], [-0.0, 5.08, 31.07], [2.03, 4.07, 29.19], [-0.0, 5.08, 28.6], [1.52, 5.59, 27.51], [-0.51, 6.61, 26.84], [1.52, 5.58, 25.08], [-0.5, 6.6, 24.4], [3.05, 6.09, 23.38], [1.03, 7.11, 22.7], [3.07, 6.05, 20.95], [1.01, 7.12, 20.31]], "largest_force_eV_per_A": 0.047}, "run_times": ["structure search with the learned potential PET-MAD and D3 (132 atoms): 157 s on 16 vCPUs (AMD EPYC).", "r²SCAN+rVV10 relaxation of a slab in our DFT code, 5 runs (60 to 132 atoms): 39 to 501 s each on 16 vCPUs (AMD EPYC, Intel Xeon).", "r²SCAN+rVV10 single point of a slab in our DFT code, 2 runs (132 atoms): 346 to 572 s each on 60 vCPUs (Intel Xeon).", "r²SCAN+rVV10 single point of a slab in our DFT code, 3 runs (60 to 72 atoms): 87 to 504 s each on 16 vCPUs (AMD EPYC, Intel Xeon)."]}